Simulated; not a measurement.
{"formula": "CdZn4Se5", "space_group": "R3m", "property": "infrared spectrum", "method": {"name": "r²SCAN, from the harmonic vibrations at Γ and the Born charges", "program": "dft", "known_error": "In our tests of r²SCAN on 200 measured infrared and Raman lines of 41 crystals, half of the frequencies were within 1.6% and nine in ten within 7%, soft ones worst, but no intensity was compared with a measurement."}, "notes": ["By symmetry, the optical modes are 9A1 + 9E, seen in both Raman and infrared spectra.", "Only a few kinds of bond are examined in naming a mode's motion, so it may also stretch others.", "The lines are at their harmonic, transverse frequencies. Stability away from Γ wasn't calculated. Intensities are areas, averaged over directions and for a mole of the formula as it's written. A relative one has the largest as 100. Brackets give the direction of the field that is absorbed. Only the main shares of the kinetic energy are given.", "The remaining notes are on the crystal's structure and ground state.", "The gap in r²SCAN is typically 20 to 30% too narrow, by our tests."], "caution": "The crystal's structure or ground state is in some doubt; see the notes after the results.", "values": {"infrared_active_lines": 18, "strongest_line_cm-1": 195, "its_intensity_km_per_mol": 552, "total_intensity_km_per_mol": 1728, "highest_polar_longitudinal_frequency_cm-1": 245, "lines": [{"frequency_cm-1": 31, "symmetry": "E (⊥ c)", "relative_intensity": 0, "raman_active": true, "kinetic_energy": "Se 43%, Cd 37%, Zn 20%"}, {"frequency_cm-1": 36, "symmetry": "E (⊥ c)", "relative_intensity": 0, "raman_active": true, "kinetic_energy": "Se 50%, Zn 43%"}, {"frequency_cm-1": 47, "symmetry": "E (⊥ c)", "relative_intensity": 0, "raman_active": true, "kinetic_energy": "Se 48%, Zn 47%"}, {"frequency_cm-1": 54, "symmetry": "E (⊥ c)", "relative_intensity": 0, "raman_active": true, "kinetic_energy": "Zn 52%, Se 47%"}, {"frequency_cm-1": 86, "symmetry": "A1 (∥ c)", "relative_intensity": 0, "raman_active": true, "kinetic_energy": "Se 45%, Cd 30%, Zn 26%"}, {"frequency_cm-1": 91, "symmetry": "A1 (∥ c)", "relative_intensity": 0, "raman_active": true, "kinetic_energy": "Se 53%, Zn 47%"}, {"frequency_cm-1": 149, "symmetry": "A1 (∥ c)", "relative_intensity": 0, "raman_active": true, "kinetic_energy": "Zn 40%, Se 34%, Cd 25%"}, {"frequency_cm-1": 156, "symmetry": "A1 (∥ c)", "relative_intensity": 0, "raman_active": true, "kinetic_energy": "Zn 56%, Se 43%"}, {"frequency_cm-1": 184, "symmetry": "E (⊥ c)", "relative_intensity": 45, "raman_active": true, "kinetic_energy": "Se 62%, Cd 36%", "motion": "stretches Cd–Se"}, {"frequency_cm-1": 192, "symmetry": "E (⊥ c)", "relative_intensity": 46, "raman_active": true, "kinetic_energy": "Zn 52%, Se 48%", "motion": "stretches Zn–Se"}, {"frequency_cm-1": 194, "symmetry": "A1 (∥ c)", "relative_intensity": 66, "raman_active": true, "kinetic_energy": "Se 60%, Zn 20%, Cd 20%", "motion": "stretches Cd–Se and Zn–Se"}, {"frequency_cm-1": 195, "symmetry": "E (⊥ c)", "relative_intensity": 100, "raman_active": true, "kinetic_energy": "Zn 53%, Se 47%", "motion": "stretches Zn–Se"}, {"frequency_cm-1": 196, "symmetry": "E (⊥ c)", "relative_intensity": 5, "raman_active": true, "kinetic_energy": "Se 51%, Zn 49%", "motion": "stretches Zn–Se"}, {"frequency_cm-1": 197, "symmetry": "E (⊥ c)", "relative_intensity": 11, "raman_active": true, "kinetic_energy": "Se 52%, Zn 48%", "motion": "stretches Zn–Se"}, {"frequency_cm-1": 211, "symmetry": "A1 (∥ c)", "relative_intensity": 37, "raman_active": true, "kinetic_energy": "Se 58%, Zn 39%", "motion": "stretches Zn–Se"}, {"frequency_cm-1": 221, "symmetry": "A1 (∥ c)", "relative_intensity": 0, "raman_active": true, "kinetic_energy": "Se 57%, Zn 42%", "motion": "stretches Zn–Se"}, {"frequency_cm-1": 235, "symmetry": "A1 (∥ c)", "relative_intensity": 0, "raman_active": true, "kinetic_energy": "Se 50%, Zn 47%", "motion": "stretches Zn–Se"}, {"frequency_cm-1": 240, "symmetry": "A1 (∥ c)", "relative_intensity": 0, "raman_active": true, "kinetic_energy": "Zn 49%, Se 49%", "motion": "stretches Zn–Se"}]}, "structure": {"cell": {"a": 4.061, "c": 50.14}, "sites": [["Cd", "3a", 0, 0, 0], ["Zn", "3a", 0, 0, 0.1979], ["Zn", "3a", 0, 0, 0.4018], ["Zn", "3a", 0, 0, 0.5958], ["Zn", "3a", 0, 0, 0.7998], ["Se", "3a", 0, 0, 0.0526], ["Se", "3a", 0, 0, 0.2468], ["Se", "3a", 0, 0, 0.4507], ["Se", "3a", 0, 0, 0.6445], ["Se", "3a", 0, 0, 0.8487]], "relaxed_in": "r²SCAN", "starting_structure": "a calculated one from the Alexandria database"}, "ground_state": {"method": "r²SCAN", "program": "dft", "energy_above_hull_meV_per_atom": 17, "magnetic_order": "none"}, "notes_on_the_results": {"notes": ["The Born charges, as means over directions and each element's atoms, are 2.14 for Cd, 2.10 for Zn and −2.11 for Se.", "The remaining notes are on the crystal's structure and ground state.", "Another structure of this formula, one from the Materials Project in space group I-4m2, lies 8 meV per atom below the crystal."]}, "run_times": {"this_property": ["r²SCAN DFPT Γ-point phonons, permittivity and Born charges with their ground state (10 atoms, 121 k-points, further k-points of its own for the field's response): 79 s on 16 vCPUs (AMD EPYC)."]}}